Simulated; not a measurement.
{"formula": "Ba3MgPtO6", "space_group": "R-3c", "property": "surface energy and band edges", "of": {"face": "(1 1 -2 0)", "termination": "2 Ba, with 2 O at 0.29 Å beneath it as cut"}, "method": {"name": "r²SCAN on a slab, with HSE06 for the band edges that are marked so", "program": "dft", "known_error": "In our tests on ten faces, ionisation energies were on average 0.4 eV off in HSE06 and 0.8 in r²SCAN, and up to 1.1 and 1.7 too low (MgO), and seven faces' affinities 0.3 and 0.4 eV off on average, and up to 0.9 and 1.2; the surface energy is untested."}, "notes": ["The band edges are the crystal's own, and leave out the face's states in the gap.", "The cut breaks 24.0 Ba–O (2.62 to 2.86 Å) bonds per nm², for the two new faces together.", "The slab is bare and stoichiometric. A learned potential (PET-OMat) chose its cut and starting positions, from which r²SCAN relaxed it, with its middle held. A reconstruction may have been missed.", "The remaining notes are on the crystal's structure and ground state.", "In our tests on compounds of Rh, Ir, Pd, Pt or Au with oxygen or a halogen, the gap in r²SCAN was typically 30 to 50% narrower than HSE06's, which may itself be too wide.", "With spin–orbit coupling a gap in r²SCAN is usually too narrow, so it needn't be nearer the real one than the gap without."], "structure": {"cell": {"a": 10.156, "c": 11.356}, "sites": [["Ba", "18e", 0.3633, 0, 0.25], ["Mg", "6a", 0, 0, 0.25], ["Pt", "6b", 0, 0, 0], ["O", "36f", 0.0172, 0.1619, 0.3836]], "relaxed_in": "r²SCAN", "starting_structure": "a guess, made by putting other elements into another crystal's structure, and relaxing or resizing it with learned potentials", "slab": {"atoms": 88, "thickness_A": 20.3, "surface_cell": {"a": 6.98, "b": 9.58, "gamma": 94.9}}}, "values": {"surface_energy_J_per_m2": 0.92, "ionisation_energy_eV": 2.88, "electron_affinity_eV": -0.21, "ionisation_energy_hse06_eV": 3.64, "electron_affinity_hse06_eV": -0.75, "filled_surface_states_above_valence_top_eV": 0.18, "tensile_surface_stress_averaged_over_directions_N_per_m": 1.9, "outer_atoms_move_out_from_slab_middle_A": {"Ba": -0.15}}, "ground_state": {"method": "r²SCAN", "program": "dft", "energy_above_hull_meV_per_atom": 0, "magnetic_order": "none"}, "notes_on_the_results": {"notes": ["The slab's lowest empty level lies 0.7 eV below the crystal's conduction band. It isn't counted as a state of the face, since it is bound by under 0.7 eV, if at all, and so probably spreads into the vacuum.", "The values leave out spin–orbit coupling, which takes the crystal's gap from 3.09 to 2.98 eV, and can move both band edges."]}, "run_times": {"this_property": ["The learned potential PET-OMat, first guess at the structure, which DFT may not use (22 atoms): 16 s on 4 vCPUs (AMD EPYC).", "The learned potential PET-OMat, screening and relaxations of candidate slabs, 4 runs: from 94 s (at most 128 atoms, 1 face) to 6.8 min (at most 128 atoms, 12 faces) on 16 vCPUs, summing to 14 min.", "r²SCAN relaxation in a fixed cell, 6 runs (cell with vacuum): from 27 s (66 atoms, 6 k-points, 5 steps) to 3.5 min (110 atoms, 12 k-points, 7 steps) on 16 vCPUs (Intel Xeon), summing to 7.8 min.", "r²SCAN single point, 10 runs (cell with vacuum): from 16 s (66 atoms, 4 k-points) to 2.3 min (110 atoms, 15 k-points) on 16 vCPUs (Intel Xeon), summing to 8.9 min.", "r²SCAN single point, 5 runs: from 21 s (22 atoms, 36 k-points) to 87 s (22 atoms, 120 k-points) on 4 vCPUs (Intel Xeon), summing to 3.5 min.", "r²SCAN single point with band energies, 3 runs (cell with vacuum): from 1.8 min (88 atoms, 9 k-points, bands at 17 k-points) to 5.4 min (110 atoms, 15 k-points, bands at 14 k-points) on 16 vCPUs (Intel Xeon), summing to 9.6 min.", "r²SCAN single point with band energies (22 atoms, 3×3×3 k-mesh, bands at 1 k-point): 12 s on 4 vCPUs (Intel Xeon).", "HSE06 single point with band energies (22 atoms, 3×3×3 k-mesh, bands at 2 k-points): 36 s on 16 vCPUs (AMD EPYC).", "HSE06 single point, 3 runs (cell with vacuum): from 83 s (44 atoms, 4 k-points) to 3.1 min (66 atoms, 6 k-points) on 16 vCPUs (Intel Xeon), summing to 7.0 min.", "Together these used 13 vCPU-hours.", "These runs were for 3 cuts of its faces together."]}}